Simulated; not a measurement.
{"formula": "MgBr2", "space_group": "P-3m1", "property": "relaxed structure and ground state", "method": {"name": "r²SCANh", "program": "dft", "in_general": "The crystal is relaxed with density functional theory in a plane-wave PAW code, using r²SCANh, a hybrid of r²SCAN with a tenth of exact exchange, with spin. DFT starts from a learned potential's guess (PET-MAD or PET-OMat) where that lies near the starting structure, and from the starting structure too where the guess goes far. A few collinear magnetic orders are tried wherever a moment survives, and the relaxation keeps the starting symmetry unless such an order lowers it. All this is at 0 K, for perfectly ordered crystals, without zero-point energy, spin–orbit coupling, a Hubbard U or long-range dispersion forces. Here r²SCAN relaxes each crystal first and searches its magnetic orders. r²SCANh then relaxes it again on a coarser k-mesh, and its energy is corrected to the usual mesh by the change that r²SCAN shows between the two. That leaves an error of about 2 meV per atom in an insulator, and up to 20 in a metal. Where both functionals give a crystal no moments and a gap of over 0.15 eV, and r²SCAN shows that the coarser mesh displaces its structure, that is corrected in the same way."}, "structure": {"cell": {"a": 3.853, "c": 6.52}, "sites": [["Mg", "1a", 0, 0, 0], ["Br", "2d", "1/3", "2/3", 0.2286]], "relaxed_in": "r²SCANh", "starting_structure": "a calculated one from the Materials Project", "before_relaxation": {"space_group": "P-3m1", "cell": {"a": 3.857, "c": 6.402}, "sites": [["Mg", "1a", 0, 0, 0], ["Br", "2d", "1/3", "2/3", 0.2335]]}}, "values": {"volume_Å3_per_atom": 27.95, "density_g_per_cm3": 3.65, "formation_energy_eV_per_atom": -1.753, "band_gap_eV": 5.9, "least_direct_gap_eV": 5.9, "magnetic_order": "none"}, "measured": ["Measured at an unlisted temperature: a = 3.810 Å and c = 6.260 Å (Wyckoff, Crystal Structures, volume 1, 1963; COD 9009107). The relaxed volume is 6.5% larger. Only the cell is compared, since that entry's coordinates are uncertain."], "notes_on_the_results": {"notes": ["Relaxed MgBr₂: space group P-3m1, 3 atoms in the primitive cell, 27.95 Å³ per atom, 3.65 g/cm³", "Neighbours: Mg has 6 Br at 2.68 Å [MgBr₆ octahedron]. Br has 3 Mg at 2.68 Å. The shortest Mg–Mg distance is 3.85 Å.", "The strongest bonds, judged by their lengths, form layers, and the shortest contact between those is Br–Br at 4.18 Å.", "Formation energy: −1.753 eV per atom, from hcp Mg (space group P6_3/mmc) and solid Br₂ (space group Cmce).", "Magnetism: no moments.", "r²SCAN had relaxed the crystal to 27.98 Å³ per atom.", "Band gap (r²SCANh): 5.90 eV, direct, at Γ. The valence bands are as high at a point near k = (0.04, 0.04, 0), to within 0.01 eV. On this structure r²SCAN's gap is 5.27 eV, and direct. Here k is in the reciprocal axes of the conventional cell."]}, "run_times": {"this_calculation": ["r²SCAN single point, 3 runs (3 atoms): from 3 s (144 k-points, spin-polarised) to 3 s (48 k-points) on 4 vCPUs (AMD EPYC), summing to 9 s.", "r²SCAN relaxation, 2 runs (3 atoms): 4 s (144 k-points, 6 steps) and 5 s (576 k-points, 3 steps) on 4 vCPUs (AMD EPYC).", "r²SCANh relaxation (3 atoms, 48 k-points, 3 steps): 5 s on 16 vCPUs (AMD EPYC).", "r²SCAN single point with band energies, 2 runs (3 atoms, 144 k-points): 2 s (bands at 15 k-points) and 3 s (bands at 99 k-points) on 4 vCPUs (AMD EPYC).", "r²SCANh single point with band energies (3 atoms, 75 k-points, bands at 1 k-point): 8 s on 16 vCPUs (AMD EPYC).", "Together these used 5.0 vCPU-minutes."]}}